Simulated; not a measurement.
{"formula": "LiAgPuCl6", "space_group": "P-31c", "property": "magnetic ordering temperature, exchange couplings and magnons", "method": {"name": "r²SCAN+U (U = 1 eV on Pu) fit to collinear orders' energies, with a classical Monte Carlo", "program": "The DFT code and UppASD 6.0.2", "known_error": "Our tests had too few crystals with such spins to give its error."}, "notes": ["These values belong to the calculated collinear order, which may well not be the real one, and another order would have others.", "The couplings are from the energies of collinear orders, with the relaxed crystal held. 9 runs were made, in cells of up to 36 atoms. The k-meshes have 24 to 48 points. The order's distortion, which is averaged out of the structure, is left out of these runs too. It lowers the calculated order, so the model can understate that order's stability and its ordering temperature.", "The Curie–Weiss temperature is much rougher than an ordering temperature, and can have the wrong sign where couplings compete.", "With the same couplings, quantum spins S would have mean-field and Curie–Weiss temperatures (S + 1)/S times as large as these classical ones.", "With a U the couplings and magnons may still be too strong. Classical spins order too low, which can hide that in the temperature.", "The remaining notes are on the crystal's structure and ground state.", "r²SCAN+U can choose the wrong magnetic order, or give one to a crystal that really has none."], "caution": "Some of these results are doubtful; see the notes after them.", "values": {"curie_temperature_K": null}, "structure": {"cell": {"a": 6.579, "c": 11.992}, "sites": [["Li", "2c", "1/3", "2/3", 0.25], ["Ag", "2b", 0, 0, 0], ["Pu", "2d", "2/3", "1/3", 0.25], ["Cl", "12i", 0.0044, 0.3476, 0.1292]], "relaxed_in": "r²SCAN+U (U = 1 eV on Pu)", "starting_structure": "a calculated one from the Alexandria database"}, "ground_state": {"method": "r²SCAN+U", "program": "dft", "energy_above_hull_meV_per_atom": 0, "magnetic_order": "ferromagnetic", "kind_of_order_is_decided_in_this_method": false}, "notes_on_the_results": {"notes": ["The fit is too poor for any of the figures below to be given as a value. Such a misfit comes from couplings of more than two spins, from orbitals that are filled differently in different orders, or from longer couplings than could be fitted.", "They are fitted to E = −Σ J e·e over pairs of unit vectors, so a positive J favours parallel spins. There are 2 couplings, out to 7.1 Å, which take in those of longer bonds. The fit misses the energies by 0.05 meV per spin, where those energies span 0.53 meV per spin. The spins are Pu 4.0 μB, by the orders' net moments. Spin–orbit coupling is left out, and the functional describes the f moments of Pu badly, so what follows may be far from the truth.", "The chief couplings in meV, each with the first atom's number of such neighbours: Pu–Pu +0.10 (6 at 6.58 Å), +0.03 (6 at 7.10 Å).", "All of one atom's couplings add up to: Pu +0.78 meV.", "In the model this order is stable against every small turn, so no spiral, canting or other order lies lower.", "In a classical Monte Carlo (UppASD) it orders at 2.3 K, against 3.0 K in mean field. The Curie–Weiss temperature is +3.0 K for these classical spins.", "Magnons, by UppASD's linear spin-wave theory without anisotropy: their band is 0.54 meV wide, and the stiffness D of ħω = Dq² is 2.8 meV Å², the geometric mean of three principal values that run from 1.8 to 3.5. That is an exchange stiffness A of 0.02 pJ/m.", "The remaining notes are on the crystal's structure and ground state.", "The ground state's moments on plutonium are the spins alone, without the orbital moments that spin–orbit coupling brings. The real moments on plutonium, and their order, may be quite different, or they may vanish.", "The magnetic order is undecided, since the lowest states are too close to rank with confidence.", "An order of the f orbitals strains the crystal by up to 0.7% and shifts atoms by up to 0.06 Å, which is averaged out in the structure that is given."]}, "run_times": {"this_property": ["r²SCAN+U single point, 2 runs (18 atoms, 48 k-points, spin-polarised): 6.2 to 8.7 min each on 4 vCPUs (Intel Xeon).", "r²SCAN+U single point, 7 runs (36 atoms, spin-polarised): from 2.0 min (24 k-points) to 6.0 min (48 k-points) on 16 vCPUs (Intel Xeon), summing to 28 min.", "UppASD, classical Heisenberg Monte Carlo temperature scan with the model's ground state and spin waves (2 spins and 12 couplings per cell, supercells of some thousands of spins): 23 s on 16 vCPUs (AMD EPYC).", "Together these used 8.7 vCPU-hours."]}}